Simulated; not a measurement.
{"formula": "LaCu3", "space_group": "Pnma", "property": "relaxed structure and formation energy", "method": {"name": "r²SCAN", "program": "dft", "known_error": "On alloys and other crystals with few anions or none in our tests, it missed measured formation enthalpies by 0.05 eV per atom and volumes by 1.5% on average. Its competing phases and elements may have used any of our builds. Put on one zero, their energies agreed within 0.13 meV per atom in nine of ten, but about one magnetic run in fifty ended in another state."}, "notes": ["A learned potential took the relaxation's first steps, and DFT finished it. No distortion of lower symmetry was looked for, except any that an order of spins or orbitals brings, so the crystal may be unstable against one.", "The hull is built from a list of measured and predicted phases of these elements, in the same method. Most of those were relaxed by a learned potential and then loosely by DFT, which in a few left the potential's cell as it was.", "In our tests the cohesive energies of 22 transition metals missed by 0.4 eV per atom on average, and a compound carries its elements' errors in proportion.", "The states at the Fermi level are averaged over about 0.1 eV.", "A label such as Cu1 counts that element's sites, in the structure's order.", "The formation energy is relative to double hcp La and fcc Cu."], "caution": "Some of these results are doubtful; see the notes after them.", "values": {"formation_energy_eV_per_atom": -0.143, "energy_above_hull_meV_per_atom": 23, "cohesive_energy_eV_per_atom": 4.05, "band_gap_eV": 0.0, "states_at_fermi_level_per_eV_per_atom": 0.45, "unenhanced_sommerfeld_coefficient_mJ_per_K2_per_mol_of_atoms": 1.07, "density_g_per_cm3": 7.8, "volume_Å3_per_atom": 17.54, "magnetic_order": "none", "dimensions_of_bonding": 3, "is_polar": false, "nearest_neighbours_Å": {"Cu–Cu": 2.49, "La–Cu": 2.88}, "neighbours": {"La": "15 Cu at 2.88 to 3.65 Å and 2 La at 3.73 Å", "Cu1": "6 Cu (2 at 2.49, 2 at 2.51 and 2 at 2.54 Å) and 3 La (1 at 2.88, 1 at 2.90 and 1 at 3.21 Å)", "Cu2": "7 Cu (5 at 2.49 to 2.68 and 2 at 3.19 Å) and 5 La at 2.93 to 3.37 Å"}, "lowest_mixture_of_other_formulas": [{"formula": "LaCu2", "space_group": "P6/mmm", "share_of_atoms": 0.5, "formation_energy_eV_per_atom": -0.195, "structure_is_from": "the Materials Project"}, {"formula": "LaCu5", "space_group": "P6/mmm", "share_of_atoms": 0.5, "formation_energy_eV_per_atom": -0.137, "structure_is_from": "the Materials Project"}], "energy_above_that_mixture_meV_per_atom": 23}, "structure": {"cell": {"a": 7.521, "b": 6.791, "c": 5.494}, "sites": [["La", "4c", 0.0454, 0.25, 0.1259], ["Cu", "4c", 0.3709, 0.25, 0.8416], ["Cu", "8d", 0.1584, 0.0632, 0.5808]], "relaxed_in": "r²SCAN", "before_relaxation": {"source": "a calculated one from the Alexandria database", "space_group": "Pnma", "cell": {"a": 7.636, "b": 6.88, "c": 5.475}, "sites": [["La", "4c", 0.044, 0.25, 0.1267], ["Cu", "4c", 0.3763, 0.25, 0.8497], ["Cu", "8d", 0.1647, 0.0626, 0.5857]]}}, "notes_on_the_results": {"notes": ["Learned potentials relaxed some other structures of this formula and put them higher, and DFT didn't calculate them, so one may still be lower. The nearest is in space group P6_3/mmc, and is estimated to lie about 50 meV per atom higher.", "The relaxed crystal is itself among the listed phases, one from Alexandria.", "No lower state came from starting with parallel or opposed spins."]}, "run_times": {"relaxation_and_ground_state": ["The learned potential PET-MAD, first guess at the structure, which DFT may not use (16 atoms): 10 s on 4 vCPUs (Intel Xeon).", "r²SCAN single point, 10 runs (16 atoms): from 13 s (120 k-points, light settings) to 77 s (120 k-points, spin-polarised, light settings) on 4 vCPUs, summing to 7.2 min.", "r²SCAN single point (32 atoms, 64 k-points, spin-polarised, light settings): 4 s on one H100 GPU.", "r²SCAN single point (32 atoms, 64 k-points, spin-polarised, light settings): 64 s on 16 vCPUs (AMD EPYC).", "r²SCAN relaxation (16 atoms, 144 k-points, 6 steps): 78 s on 4 vCPUs (Intel Xeon 6975P-C).", "r²SCAN single point with band energies (16 atoms, 160 k-points, bands at 170 k-points): 31 s on 16 vCPUs (AMD EPYC).", "Together these used 60 vCPU-minutes and 4 s of an H100."]}}